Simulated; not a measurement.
{"formula": "C16H12Br2CuN8", "space_group": "P-1", "property": "relaxed structure and formation energy", "method": {"name": "r²SCAN+rVV10", "program": "dft", "known_error": "On molecular and organic crystals with hydrogen in our tests, none with a Hubbard U, it put 14 formation energies 0.1 eV per atom below their measured enthalpies, and made volumes 5% too small, on average. Its competing phases and elements may have used any of our builds. Put on one zero, their energies agreed within 0.13 meV per atom in nine of ten, but about one magnetic run in fifty ended in another state."}, "notes": ["The hull is built from a list of measured and predicted phases of these elements, in the same method. Most of those were relaxed by a learned potential and then loosely by DFT, which in a few left the potential's cell as it was.", "In our tests the cohesive energies of 22 transition metals missed by 0.4 eV per atom on average, and a compound carries its elements' errors in proportion.", "The formation energy leaves out zero-point energy, which matters with so much hydrogen.", "The cohesive energy is relative to free atoms, and not to free molecules.", "An organic compound can lie far above the hull and still keep, since its bonds change only over high barriers.", "The groups are judged by their atoms' distances, and leave out bonds to metals.", "A label such as C1 counts that element's sites, in the structure's order.", "The formation energy is relative to fcc Cu, graphite, N₂ molecules, H₂ molecules and solid Br₂.", "Our list of phases has no other structure of this formula, so none was compared.", "r²SCAN binds monovalent Cu in halides too weakly against divalent Cu and the metal, by 0.3 to 0.5 eV for each Cu atom in our tests against measurement. So it makes the real CuCl, CuBr and CuI unstable, and halides with less Cu too stable.", "Without a U, the gap in r²SCAN+rVV10 of a compound with moments on an open d shell can be several times too narrow.", "r²SCAN+rVV10 can choose the wrong magnetic order, or give one to a crystal that really has none."], "caution": "Some of these results are doubtful; see the notes after them.", "structure": {"cell": {"a": 7.628, "b": 8.082, "c": 8.774, "alpha": 115.64, "beta": 105.42, "gamma": 101.81}, "sites": [["Cu", "1a", 0, 0, 0], ["C", "2i", 0.0987, 0.3045, 0.691], ["C", "2i", 0.221, 0.4021, 0.3604], ["C", "2i", 0.2316, 0.4781, 0.5413], ["C", "2i", 0.2551, 0.2746, 0.8018], ["C", "2i", 0.3085, 0.5257, 0.3075], ["C", "2i", 0.3227, 0.6782, 0.6762], ["C", "2i", 0.3998, 0.7238, 0.4407], ["C", "2i", 0.4049, 0.7991, 0.6208], ["N", "2i", 0.0698, 0.1527, 0.3768], ["N", "2i", 0.1182, 0.202, 0.2668], ["N", "2i", 0.1358, 0.3161, 0.5416], ["N", "2i", 0.3776, 0.2515, 0.891], ["H", "2i", 0.038, 0.8181, 0.3665], ["H", "2i", 0.0831, 0.4411, 0.7802], ["H", "2i", 0.3043, 0.469, 0.1696], ["H", "2i", 0.3303, 0.7348, 0.8156], ["H", "2i", 0.4687, 0.8247, 0.4048], ["H", "2i", 0.4786, 0.9557, 0.72], ["Br", "2i", 0.1397, 0.7831, 0.0615]], "relaxed_in": "r²SCAN+rVV10", "before_relaxation": {"source": "a measured one from the Crystallography Open Database", "space_group": "P-1", "cell": {"a": 7.903, "b": 8.143, "c": 8.785, "alpha": 116.04, "beta": 105.86, "gamma": 100.74}, "sites": [["Cu", "1a", 0, 0, 0], ["C", "2i", 0.1043, 0.3097, 0.7015], ["C", "2i", 0.213, 0.4022, 0.3651], ["C", "2i", 0.2293, 0.4777, 0.5471], ["C", "2i", 0.2596, 0.2759, 0.8062], ["C", "2i", 0.2947, 0.5205, 0.3103], ["C", "2i", 0.3269, 0.6762, 0.6849], ["C", "2i", 0.3899, 0.7159, 0.4449], ["C", "2i", 0.4036, 0.7908, 0.627], ["N", "2i", 0.0651, 0.1575, 0.3834], ["N", "2i", 0.1103, 0.205, 0.2709], ["N", "2i", 0.1353, 0.3207, 0.549], ["N", "2i", 0.3749, 0.248, 0.8869], ["H", "2i", 0.0128, 0.7958, 0.3474], ["H", "2i", 0.0935, 0.4308, 0.7836], ["H", "2i", 0.286, 0.4712, 0.1897], ["H", "2i", 0.3384, 0.7258, 0.8064], ["H", "2i", 0.4465, 0.8002, 0.4138], ["H", "2i", 0.4675, 0.9237, 0.7119], ["Br", "2i", 0.1395, 0.7968, 0.0662]]}}, "values": {"formation_energy_eV_per_atom": 0.079, "energy_above_hull_meV_per_atom": 325, "cohesive_energy_eV_per_atom": 4.97, "band_gap_eV": 1.26, "gap_is_direct": false, "least_direct_gap_eV": 1.75, "density_g_per_cm3": 2.05, "volume_Å3_per_atom": 11.21, "magnetic_order": "ferromagnetic", "kind_of_order_is_decided_in_this_method": false, "net_moment_μB_per_formula_unit": 1.0, "covalent_groups_of_non_metals_per_formula_unit": {"C8H6N4": 2}, "dimensions_of_bonding": 0, "is_polar": false, "nearest_neighbours_Å": {"C–H": 1.08, "C–N": 1.15, "N–N": 1.3, "Cu–N": 1.98, "Cu–Br": 2.4}, "neighbours": {"Cu": "2 N at 1.98 Å (180° apart) and 2 Br at 2.40 Å [CuN₂Br₂ square]", "C1": "2 H at 1.09 and 1.10 Å (108° apart), 1 N at 1.45 Å and 1 C at 1.46 Å (N–C–C 112°)", "C2 and C3": "1 N at 1.36 to 1.38 Å and 2 C at 1.39 to 1.40 Å", "C4": "1 N at 1.15 Å and 1 C at 1.46 Å (N–C–C 179°)", "C5, C6, C7 and C8": "1 H at 1.08 Å and 2 C at 1.38 to 1.41 Å (C–C–C 115 to 122°)", "N1": "2 N at 1.30 and 1.33 Å (108° apart)", "N2": "1 N at 1.30 Å, 1 C at 1.38 Å (N–N–C 110°) and 1 Cu at 1.98 Å", "N3": "1 N at 1.33 Å and 2 C at 1.36 and 1.45 Å", "N4": "1 C at 1.15 Å", "H1, H2, H3, H4, H5 and H6": "1 C at 1.08 to 1.10 Å", "Br": "1 Cu at 2.40 Å"}, "lowest_mixture_of_other_formulas": [{"formula": "C", "share_of_atoms": 0.359}, {"formula": "NH4Br", "space_group": "P-43m", "share_of_atoms": 0.308, "formation_energy_eV_per_atom": -0.6, "structure_is_from": "the Materials Project"}, {"formula": "C3H6N6", "space_group": "P2_1/c", "share_of_atoms": 0.256, "formation_energy_eV_per_atom": -0.23}, {"formula": "N2", "space_group": "P4_2/mnm", "share_of_atoms": 0.051, "formation_energy_eV_per_atom": -0.047, "structure_is_from": "the Materials Project"}, {"formula": "Cu", "share_of_atoms": 0.026}], "energy_above_that_mixture_meV_per_atom": 325}, "measured": ["Measured at an unlisted temperature: a = 7.903 Å, b = 8.143 Å, c = 8.785 Å, α = 116.04°, β = 105.86° and γ = 100.74° (Wang, Acta Crystallographica E, 2008; COD 2219079). The relaxed volume is 4.3% smaller. In the measured cell, the relaxed fractional coordinates put every atom but H within 0.13 Å of its measured place, and every H within 0.30 Å. A measured place of H is often rough, above all where it was found with X-rays, which hardly see H and put it too near the atom that it is bonded to. One C atom's nearest N in the measured crystal lies at 1.12 Å, and in the relaxed one those two lie 1.15 Å apart. One Cu atom's 2 nearest Br in the measured crystal lie at a mean of 2.34 Å, and in the relaxed one the same atoms lie at a mean of 2.40 Å. Either the calculation or the measurement may be at fault, since published coordinates are often much less sure than the cell.", "Measured: volume 11.72 Å³/atom (293 K, diffraction)."], "notes_on_the_results": {"notes": ["DFT reaches this structure both by itself and after a learned potential has taken the relaxation's first steps. No distortion of lower symmetry was looked for, except any that an order of spins or orbitals brings, so the crystal may be unstable against one.", "Another state ties with parallel spins, which are shown by convention.", "The strongest bonds, judged by their lengths, form separate CuC₁₆N₈H₁₂Br₂ groups, and the shortest contact between those is H–H at 2.44 Å. Between atoms other than H it is C–N at 3.21 Å.", "The magnetic order is undecided, since the lowest states are too close to rank with confidence. The spins lie 7.6 Å or more apart and hardly couple, so they would be paramagnetic at all but the lowest temperatures.", "The gap depends on the order: in r²SCAN+rVV10 and on the same k-points, another state, with opposed spins and no net moment, has a gap that is 0.09 eV wider.", "The band gap runs from the top of the valence bands at the zone-boundary point k = (0.5, −0.5, 0) in the majority spin to the bottom of the conduction bands at Γ in the other. The least direct gap within one spin lies at the zone-boundary point k = (0.5, 0, 0). Here k is in the reciprocal axes of the conventional cell."]}, "run_times": {"relaxation_and_ground_state": ["The learned potential PET-MAD, first guess at the structure, which DFT may not use (39 atoms): 22 s on 4 vCPUs (AMD EPYC).", "r²SCAN+rVV10 single point, 18 runs: from 6 s (39 atoms, 3×3×3 k-mesh, light settings) to 40 s (78 atoms, 18 k-points, spin-polarised, light settings) on 16 vCPUs, summing to 4.3 min.", "r²SCAN+rVV10 relaxation, 6 runs (spin-polarised): from 16 s (39 atoms, 3×3×3 k-mesh, 2 steps) to 62 s (78 atoms, 60 k-points, 2 steps) on 16 vCPUs (AMD EPYC), summing to 3.7 min.", "r²SCAN+rVV10 single point with band energies, 2 runs (39 atoms, 120 k-points, spin-polarised): 25 s (bands at 36 k-points) and 52 s (bands at 127 k-points) on 16 vCPUs (AMD EPYC).", "Together these used 2.5 vCPU-hours."]}}